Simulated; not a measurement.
{"formula": "SrCoSeO6", "space_group": "C2", "property": "magnetocrystalline anisotropy and orbital moments", "method": {"name": "r²SCAN with spin–orbit coupling, by second variation with a local stand-in for r²SCAN's exchange–correlation kernel in the spins' response", "program": "dft", "known_error": "Our tests hardly cover such a crystal, and so don't give its error."}, "notes": ["These values belong to the calculated collinear order, which may well not be the real one, and another order would have others.", "Orbital moments are means over a site's atoms, within atomic spheres, in second variation, and positive where parallel to the atom's spin.", "The finest k-mesh has 1,440 points, with 71 empty bands and a smearing of 0.05 eV.", "An element's sites are numbered as they come in the structure.", "The remaining notes are on the crystal's structure and ground state.", "The crystal's structure is within 0.1 Å of space group P312.", "In our tests on oxides, the gap in r²SCAN with a U missed measured ones by 0.5 eV on average, and was about as often too wide as too narrow.", "r²SCAN+U can choose the wrong magnetic order, or give one to a crystal that really has none.", "With a U, an order of the d orbitals can distort a crystal far more than it really does."], "caution": "Some of these results are doubtful; see the notes after them.", "structure": {"cell": {"a": 4.886, "b": 8.361, "c": 5.428, "beta": 90.7}, "sites": [["Sr", "2a", 0, 0, 0], ["Co", "2b", 0, 0.3296, 0.5], ["Se", "2b", 0, 0.6683, 0.5], ["O", "4c", 0.1179, 0.5067, 0.689], ["O", "4c", 0.1824, 0.808, 0.6902], ["O", "4c", 0.1986, 0.1918, 0.6909]], "relaxed_in": "r²SCAN+U (U = 2.3 eV on Co)", "starting_structure": "a calculated one from the Alexandria database"}, "values": {"anisotropy_constant_MJ_per_m3": 0.17, "anisotropy_energy_meV_per_magnetic_atom": 0.12, "easy_axis": "[1 0 −0.58]", "hard_axis": "[0.73 0 1]", "direction_is_clear_of_the_known_error": null, "spin_magnetisation_T": 0.11, "orbital_moments_μB": {"spins along [1 0 −0.58]": {"Co": 0.003, "O3": 0.003}, "spins along b": {"Co": 0.033, "O3": 0.0}}}, "ground_state": {"method": "r²SCAN+U", "program": "dft", "energy_above_hull_meV_per_atom": 135, "magnetic_order": "ferromagnetic", "kind_of_order_is_decided_in_this_method": false}, "notes_on_the_results": {"notes": ["These values may be far off, even in sign, since it is an insulator whose Co has 3 of one spin's d orbitals, and 2 of the other's, over 80% full.", "Spin–orbit coupling is added to the collinear state by second variation. In r²SCAN the spin moments within atomic spheres are Co 0.75, O3 0.08 μB. This calculation leaves out the U, so its moments and gap differ from the ground state's. Without spin–orbit coupling, and on a rough k-mesh, the gap is about 0.7 eV.", "The easiest direction comes out as [1 0 −0.58]. Spins along b cost 0.120 meV per magnetic atom more, and along [0.73 0 1], the hardest, 0.189. The barrier between the first two is K = 0.174 MJ/m³, to within about 0.002 from the k-points and their smearing. In our tests on insulators semilocal functionals have missed by as much as this K, so which direction is easiest is in some doubt.", "In meV per magnetic atom, the energy along b less that along [1 0 −0.58] is made of +0.123 from spin–orbit coupling in second variation and −0.003 from the dipolar fields of every atom's moment, an anion's too (without a sample's shape). Half the change in each element's spin–orbit energy is Sr +0.000, Co +0.114, Se +0.001, O −0.003. That splits what two elements cause together equally between them, and would add up to the first part if second order were exact.", "The anisotropy field 2|K|/M would be 4.2 T and the hardness 4.45, but no field, magnetic hardness or energy product is given as a value where μ₀M is under 0.2 T.", "The DFT code's own check of how the spins respond is poor here, so second variation may be far off a self-consistent result.", "The anisotropy is for 0 K, and includes the dipolar energy. We haven't tested the orbital moments against measurements. The anisotropy belongs to the distorted crystal, and can be quite different in space group P312, with which the relaxation began.", "The remaining notes are on the crystal's structure and ground state.", "The crystal's relaxation began in space group P312 with 9 atoms in the primitive cell, and didn't keep that symmetry.", "The magnetic order is undecided, since the lowest states are too close to rank with confidence.", "The gap depends on the order: in r²SCAN+U and on the same k-points, another state, with opposed spins and no net moment, has a gap that is 0.10 eV wider."]}, "run_times": {"this_property": ["r²SCAN single point with force-theorem magnetic anisotropy (9 atoms, 100 k-points, spin-polarised): 70 s on 4 vCPUs (AMD EPYC).", "r²SCAN single point with force-theorem magnetic anisotropy, 2 runs (9 atoms, 180 k-points, spin-polarised): 35 s and 1.9 min (1,440-point k-mesh for the non-self-consistent bands) on 16 vCPUs (AMD EPYC).", "pymatgen, Ewald sums of magnetic dipoles: 2 s on 4 vCPUs (AMD EPYC).", "Together these used 45 vCPU-minutes."]}}